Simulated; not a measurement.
{"formula": "Ag2Hf(BO3)2", "space_group": "C2/m", "property": "effective masses", "method": {"name": "r²SCAN without spin–orbit coupling or phonons, as the bare bands' conductivity masses, averaged over each edge's carriers at 300 K", "program": "The DFT code and BoltzTraP2 26.3.1", "known_error": "In our tests against HSE06 with spin–orbit coupling, r²SCAN's mean masses were 8% off for the electrons of 12 semiconductors and 13% off for the holes of nine, which were mostly too light."}, "notes": ["A carrier's mass is the harmonic mean over directions.", "The distance to the next band is the least at one k-point, among the states within 0.1 eV of the edge.", "Coordinates of k are in the reciprocal axes of the conventional cell.", "The remaining notes are on the crystal's structure and ground state.", "r²SCAN puts Cu's and Ag's filled d levels too high, so such a compound's gap is typically 0.8 to 1.5 eV too narrow, and can close."], "structure": {"cell": {"a": 9.038, "b": 5.243, "c": 6.574, "beta": 123.99}, "sites": [["Ag", "4i", 0.1891, 0, 0.6345], ["Hf", "2a", 0, 0, 0], ["B", "4i", 0.4357, 0, 0.2233], ["O", "4i", 0.2727, 0, 0.1878], ["O", "8j", 0.0218, 0.2746, 0.2434]], "relaxed_in": "r²SCAN", "starting_structure": "a calculated one from the Alexandria database"}, "values": {"electron_mass_mₑ": 0.44, "electron_masses_by_direction_mₑ": {"at 7° from c": 0.4, "along b": 0.41, "at 7° from the normal to the bc plane": 0.53}, "electron_density_of_states_mass_mₑ": 0.44, "effective_density_of_conduction_states_at_300_K_per_cm3": 7.2e+18, "conduction_bottom_at": "Γ", "distance_to_the_next_conduction_band_eV": 2.74, "hole_mass_mₑ": 2.3, "hole_masses_by_direction_mₑ": {"along b": 1.2, "at 6° from the normal to the bc plane": 2.9, "at 6° from c": 5.7}, "hole_density_of_states_mass_mₑ": 4.0, "effective_density_of_valence_states_at_300_K_per_cm3": 2e+20, "valence_top_at": "near k = (0.76, 0, −0.61)", "distance_to_the_next_valence_band_eV": 0.05}, "ground_state": {"method": "r²SCAN", "program": "dft", "energy_above_hull_meV_per_atom": 41, "magnetic_order": "none"}, "run_times": {"this_property": ["r²SCAN single point with band energies, 2 runs (11 atoms, 72 k-points): 8 s (bands at 1 k-point) and 15 s (bands at 116 k-points) on 4 vCPUs (AMD EPYC).", "r²SCAN single point with band energies, 4 runs (11 atoms, 72 k-points): from 8 s (bands at 320 k-points) to 11 s (bands at 290 k-points) on 16 vCPUs (AMD EPYC), summing to 37 s.", "BoltzTraP2, band interpolation and Boltzmann transport (11 atoms, 4 bands, 627 irreducible k-points): 10 s on 4 vCPUs (AMD EPYC).", "Together these used 12 vCPU-minutes."]}}